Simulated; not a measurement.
{"formula": "V2Pt9Ag", "space_group": "P4/mmm", "property": "Bader charges", "method": {"name": "r²SCAN, with Bader's analysis of the density", "program": "our DFT code", "known_error": "In our tests on over 100 crystals, our DFT code's and VASP's mean charges of an element differed by 0.01 e in the median, and by about 0.3 e at most, in perchlorates, where our DFT code's match a calculation with all the electrons."}, "notes": ["Sites are numbered by element in the order of the structure's list, and are given only where an element's atoms differ by 0.05 e or more.", "A Bader charge is not an oxidation state: in a salt it's usually smaller, and in an alloy it also counts how the atoms share the space.", "Our own script averages the atoms' charges, and gives any maximum of the density on a bond between two like atoms of a non-metal or metalloid to those atoms.", "Electrons between the atoms, as in an electride, count as an atom's unless the density has a maximum there.", "The values leave out spin–orbit coupling.", "The remaining notes are on the crystal's structure and ground state.", "r²SCAN can give a metal moments that are too large, or that the real one lacks, and can choose the wrong order."], "structure": {"cell": {"a": 3.91, "c": 11.801}, "sites": [["V", "2g", 0, 0, 0.3284], ["Pt", "1c", 0.5, 0.5, 0], ["Pt", "2e", 0, 0.5, 0.5], ["Pt", "2h", 0.5, 0.5, 0.338], ["Pt", "4i", 0, 0.5, 0.1762], ["Ag", "1a", 0, 0, 0]], "relaxed_in": "r²SCAN", "starting_structure": "a calculated one from the Alexandria database"}, "values": {"mean_charges_e": {"V": 1.44, "Pt": -0.35, "Ag": 0.28}, "charges_of_unlike_sites_e": {"Pt1": -0.18, "Pt2": -0.43, "Pt3": -0.41, "Pt4": -0.32}, "mean_basin_volumes_Å3": {"V": 9.0, "Pt": 16.5, "Ag": 13.7}}, "ground_state": {"method": "r²SCAN", "program": "our DFT code", "energy_above_hull_meV_per_atom": 5, "magnetic_order": "antiferromagnetic"}, "run_times": {"this_property": ["Our DFT code, r²SCAN single point with Bader charges (24 atoms, 324 k-points, spin-polarised): 1.7 min on 16 vCPUs (Intel Xeon)."]}}